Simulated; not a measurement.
{"step": "SiH3CH3* → CH3* + SiH3*", "covered_by": "PF3*, 2 in the cell, or 1.7 a nm²", "face": "NiSi₂(111)", "about": "Part of a network of reactions for the thermal atomic layer deposition of NiSi2 on itself. The slab was cut from the crystal at rev-vdW-DF2's lattice (a = 5.437 Å), and is 10.9 Å thick, with its lowest 50% of atoms held and Si outermost. In rev-vdW-DF2 it had the lowest surface energy of 18 endings of 9 low-index faces that aren't polar, each in its smallest cell, at chemical potentials midway between those of the film's equilibria with its two neighbouring solids. In rev-vdW-DF2's tests of this slab with Cl, CO and an adatom, a finer k-mesh than the energies' moved an energy of adsorption by up to 0.02 eV (2.5%), a wider cell (where the site was the same) by 0.009 eV (1.1%), and more held layers by 0.01 eV (1.2%), where the percentages are of those energies' mean size.", "method": "Plane-wave PAW DFT in our DFT code. rev-vdW-DF2 made the structures and vibrations, from starts that learned potentials proposed, and r²SCAN+rVV10, optB88-vdW and RPBE are single points on those structures. optB88-vdW is close kin to rev-vdW-DF2, so their agreement shows little. RPBE has no dispersion, so it binds large fragments too weakly, to the slab and to each other. A star marks what is adsorbed. Energies are electronic, with no zero-point energy unless they say so. PET-MAD ran with D3 dispersion. The slab is Ni36Si72, with its lowest 54 atoms held, in a cell of 1.15 nm² by 30 Å, with a dipole correction. Its k-mesh is 2×2 shifted for structures and 3×3 shifted for energies, which are extrapolated from a Gaussian smearing of 0.2 eV. Each energy had a search for lower electronic states. rev-vdW-DF2's also tested for a magnet, and the other methods have spin only where it found one. In a bond or a structure the slab's atoms are marked (s) and the layer's (l), and z is from the slab's highest atom under the layer alone. Atoms count as bonded within 1.22 times the sum of their covalent radii plus 0.1 Å, and hollows of different stacking aren't told apart. Wavenumbers are with the slab held still, so by the reduced mass the stretch of a bond to one of its atoms is too low, by up to about half where that atom is much the lighter. The layer is held still too, so the stretch of a heavy atom's bond to one of its light atoms can be several times too low. The layer's copies are spectators, and whatever the equation names is added to them. Every structure has that same count, which stay whole on the slab but are arranged anew, and its energy is taken against the layer alone, as its own search arranged it, which needn't be the lowest way. What is added can squeeze the spectators into the rest of a small cell, which can cost more than on a wide face at this coverage. Only a metal atom that is added, bare or in a complex, may bond to spectators, and not if one of its ligands is their like. Any other bond to one counts as another species, and so as another step. Whether such a layer would form, or last at a process's temperature, isn't tested here. Each reactant and product is at its lowest found, in a cell of its own with the whole layer. But SiH3CH3* was sought by landing the free molecule, so a lower form may lie behind a barrier. A path may pass through such a form, and the values still count from the given one.", "the_layer_alone_in_rev-vdW-DF2": {"copies_by_their_bonds": {"P to 1 Si": 2}}, "search": "The learned potential PET-MAD began 18 scans and 40 guesses with the bonds half made, tried tops in 112 further arrangements of the spectators, and refined the lowest. DFT tried 4 of its lowest paths, and a lower one may exist. Moves between sites, of the spectators too, are taken to be faster than the step.", "known_errors": ["Against 15 barriers of small molecules on Ru, Rh, Ir and NiAl, derived from measurements (three are those of functionals that match molecular beams, one of them RPBE), the mean absolute error was 0.41 eV (46% of the mean size) in rev-vdW-DF2, 0.50 (55%) in r²SCAN+rVV10, 0.35 (39%) in optB88-vdW and 0.16 (18%) in RPBE. On average rev-vdW-DF2 put the 7 from the gas 0.56 eV (77%) too low, the 5 splittings on the surface 0.29 eV (31%) too low and the 3 recombinations 0.28 eV (22%) too high. In rev-vdW-DF2, 29 differences between them of over 0.2 eV (0.87 on average) were 58% off, and 86% had the right sign. So rev-vdW-DF2 missed our pass mark (0.2 eV and 25%, with differences under 50% off and 85% right in sign). RPBE met it. Trends between faces are barely tested. No measured case had a halogen, a precursor or a large ligand, or was on Mo or a silicide.", "That check is of clean faces. Among spectators only two values were checked, water's binding among O on Ru and CO's barrier to burning among O on Rh (with 0.44 of a layer, against the measured 0.5), and the mean absolute error was 0.18 eV (20% of the mean size) in rev-vdW-DF2, 0.33 (37%) in r²SCAN+rVV10, 0.18 (21%) in optB88-vdW and 0.27 (30%) in RPBE. These are too few for a pass.", "A lower arrangement may exist. A fragment that is no step's reactant has seldom had such a start.", "Of 161 random states and tops on covered faces, a search twice as long from another seed found one lower by over 0.1 eV for 29 (18%), by 1.12 eV at most, and only a higher one for 25. It found one for 1 of the 2 that had none.", "In 14 random cases with no spin in the narrower cells, VASP's r²SCAN+rVV10 gave the saddles' heights over their two ends within 0.008 eV of this program's on average (1.0% of their mean size), and 0.04 eV at worst."], "outcome": "The top is a saddle that was converged on DFT's forces, with a negative curvature along its mode. DFT relaxations from its two sides gave the structures before and after it. Those could stop at 0.05 eV/Å, so either may be a shelf and no true minimum.", "top_above_the_reactants_eV": {"covered": {"rev-vdW-DF2": 1.57, "r²SCAN+rVV10": 1.61, "optB88-vdW": 1.67, "RPBE": 1.89, "range": "0.32 eV, 19% of their mean size (0.10 eV without RPBE)"}, "clean": {"rev-vdW-DF2": 1.59, "r²SCAN+rVV10": 1.58, "optB88-vdW": 1.68, "RPBE": 1.82}}, "top_above_the_free_molecule_eV": {"covered": {"rev-vdW-DF2": 1.24, "r²SCAN+rVV10": 1.3, "optB88-vdW": 1.25, "RPBE": 2.02, "range": "0.78 eV, 54% of their mean size (0.06 eV without RPBE)", "signs": "agree"}, "clean": {"rev-vdW-DF2": 1.31, "r²SCAN+rVV10": 1.3, "optB88-vdW": 1.33, "RPBE": 1.96}}, "top_above_the_products_eV": {"covered": {"rev-vdW-DF2": 2.51, "r²SCAN+rVV10": 2.71, "optB88-vdW": 2.6, "RPBE": 2.73, "range": "0.22 eV, 8% of their mean size (0.20 eV without RPBE)"}, "clean": {"rev-vdW-DF2": 2.45, "r²SCAN+rVV10": 2.67, "optB88-vdW": 2.51, "RPBE": 2.49}}, "reaction_energy_eV": {"covered": {"rev-vdW-DF2": -0.94, "r²SCAN+rVV10": -1.1, "optB88-vdW": -0.93, "RPBE": -0.84, "range": "0.26 eV, 27% of their mean size (0.17 eV without RPBE)", "signs": "agree"}, "clean": {"rev-vdW-DF2": -0.86, "r²SCAN+rVV10": -1.09, "optB88-vdW": -0.84, "RPBE": -0.67}}, "rise_of_the_top_from_the_clean_face_eV": {"rev-vdW-DF2": -0.08, "r²SCAN+rVV10": -0.01, "optB88-vdW": -0.08, "RPBE": 0.06, "range": "0.14 eV, of values near zero (0.07 eV without RPBE)", "signs": "differ, but only by RPBE's"}, "rates": {"about": "By transition-state theory, at kT/h over the highest in free energy of the top and the two sides, with no tunnelling, diffusion or count of equivalent paths. Where two fragments meet, a constant is per site, and is to be multiplied by both coverages. The adsorbate's atoms vibrate harmonically on a rigid slab, with imaginary modes and those under 50 cm⁻¹ raised to that, which understates the entropy of what is loosely bound. They leave out the layer's own vibrations and the entropy of its arrangements.", "°C": [200, 300, 400], "forward": {"rev-vdW-DF2_zero_point_change_to_the_top_eV": -0.05, "rev-vdW-DF2_prefactor_over_the_top_at_300_°C_per_s": "1.1e+11", "log10_rate_constant_per_s": {"rev-vdW-DF2": [-5.2, -2.3, -0.3], "r²SCAN+rVV10": [-5.6, -2.7, -0.7], "optB88-vdW": [-6.3, -3.3, -1.1], "RPBE": [-8.5, -5.1, -2.7], "range": [3.3, 2.8, 2.4], "range_without_RPBE": [1.1, 1.0, 0.8]}}, "backward": {"rev-vdW-DF2_zero_point_change_to_the_top_eV": -0.02, "rev-vdW-DF2_prefactor_over_the_top_at_300_°C_per_s": "1.4e+12", "log10_rate_constant_per_s": {"rev-vdW-DF2": [-14.3, -9.7, -6.4], "r²SCAN+rVV10": [-16.4, -11.4, -7.9], "optB88-vdW": [-15.3, -10.5, -7.1], "RPBE": [-16.7, -11.6, -8.1], "range": [2.4, 1.9, 1.7], "range_without_RPBE": [2.1, 1.7, 1.5]}}, "from_the_gas": {"about": "Of an ideal gas that is trapped at every collision, and then either leaves or takes this step, on 15 sites a nm². It assumes a free way to where the path begins, which may be a ready hole in the layer, so the real chance may be orders of magnitude lower.", "collisions_per_site_and_s_at_10_Pa": [12000.0, 11000.0, 10000.0], "log10_chance_per_collision_if_the_way_in_is_free": {"rev-vdW-DF2": [-16.7, -14.3, -12.6], "r²SCAN+rVV10": [-17.3, -14.8, -13.0], "optB88-vdW": [-16.8, -14.4, -12.6], "RPBE": [-25.1, -21.2, -18.4], "range": [8.4, 6.9, 5.8], "range_without_RPBE": [0.6, 0.5, 0.4]}}}, "in_rev-vdW-DF2": {"apart": {"SiH3CH3*": "it lies clear of the slab", "CH3*": "C to 1 Si", "SiH3*": "Si to 1 Si"}, "along_the_path": {"before": {"eV_against_the_top_on_the_structures_mesh": -1.57, "parting_C1–Si5_Å": 1.88, "bonded": "it lies clear of the slab"}, "top": {"eV_against_the_top_on_the_structures_mesh": 0.0, "parting_C1–Si5_Å": 2.28, "bonded": "C to 1 Si; Si to 1 Si"}, "after": {"eV_against_the_top_on_the_structures_mesh": -0.87, "parting_C1–Si5_Å": 3.13, "bonded": "C to 1 Si; Si to 1 Si"}}, "at_the_top": {"bonds_to_the_slab_Å": {"C1–Si(s)": [2.21], "Si5–Si(s)": [2.46]}, "own_bonds_Å": {"C1–H2": 1.1, "C1–H3": 1.1, "C1–H4": 1.1, "C1–Si5": 2.28, "Si5–H6": 1.5, "Si5–H7": 1.5, "Si5–H8": 1.52}, "bader_charge_e": -0.18, "bader_charges_e": {"C1": -0.56, "H2": 0.04, "H3": 0.04, "H4": 0.05, "Si5": 2.19, "H6": -0.65, "H7": -0.65, "H8": -0.63}, "work_function_eV": {"the_layer_alone": 4.33, "with_it": 4.16}, "wavenumbers_cm-1": "274i 56 72 114 209 228 302 370 534 576 667 694 827 900 921 1161 1360 1362 1888 2116 2134 2908 2988 3037", "to_the_nearest_spectators_Å": ["H6–F(l) 3.57", "H8–P(l) 3.88"], "structure_Å": "C1 0.00 0.00 2.14; H2 0.06 1.08 1.98; H3 -0.30 -0.16 3.19; H4 0.97 -0.50 1.99; Si5 -1.98 -1.12 2.14; H6 -1.35 -2.17 2.99; H7 -2.57 -0.01 2.95; H8 -3.16 -1.79 1.45; Si(s) -0.75 -0.44 0.11; F(l) -1.02 -5.72 2.94; P(l) -6.41 -3.80 2.19"}}, "notes": ["The two faces' tops are bound in unlike ways, so their difference includes a change of path.", "In RPBE the reactant lies above the free molecule at this structure, so barriers and rates from that state mean little there."], "doubts": ["Some of these results are doubtful; see the notes after them."], "notes_on_the_results": {"doubts": ["In rev-vdW-DF2 2 of 4 starts of CH3* didn't stay as they were. The lowest of those bonded to a spectator, or changed or pushed off one, 0.41 eV below the given state, which may be short-lived.", "In rev-vdW-DF2 2 of 4 starts of SiH3* didn't stay as they were. The lowest of those bonded to a spectator, or changed or pushed off one, 0.38 eV below the given state, which may be short-lived."]}, "run_times": ["a search for a fragment's layers with the learned potential PET-MAD (144 atoms): 3,262 s on 16 vCPUs (AMD EPYC).", "anneals by molecular dynamics, and relaxations with a learned potential, and not DFT (116 atoms): 118 s on one shared H100.", "relaxations with a learned potential, and not DFT (116 atoms): 2 s on one shared H100.", "rev-vdW-DF2 relaxation of a slab in our DFT code, 5 runs (116 atoms): 98 to 251 s each on 16 vCPUs (AMD EPYC, Intel Xeon).", "rev-vdW-DF2 single point on a slab in our DFT code, with a search for lower electronic states, 4 runs (116 to 124 atoms): 29 to 980 s each on 16 vCPUs (AMD EPYC, Intel Xeon).", "a search for a fragment's poses with the learned potential PET-MAD (116 atoms): 370 s on 16 vCPUs (AMD EPYC).", "a search for a step's saddles with the learned potential PET-MAD, 2 runs (116 to 124 atoms): 2,774 to 3,019 s each on 16 vCPUs (AMD EPYC).", "a search for a fragment's poses among spectators with the learned potential PET-MAD (124 atoms): 462 s on 16 vCPUs (AMD EPYC).", "rev-vdW-DF2 search for a saddle and its ends in our DFT code, with the learned potential PET-MAD choosing the steps (124 atoms): 1,341 s on 16 vCPUs (AMD EPYC).", "r²SCAN+rVV10 single point on a slab in our DFT code, with a search for lower electronic states, 2 runs (116 to 124 atoms): 179 to 702 s each on 16 vCPUs (AMD EPYC, Intel Xeon).", "optB88-vdW single point on a slab in our DFT code, with a search for lower electronic states, 2 runs (116 to 124 atoms): 109 to 173 s each on 16 vCPUs (Intel Xeon).", "RPBE single point on a slab in our DFT code, with a search for lower electronic states, 2 runs (116 to 124 atoms): 73 to 116 s each on 16 vCPUs (AMD EPYC, Intel Xeon).", "rev-vdW-DF2 force constants of an adsorbate by finite differences in our DFT code, 2 runs (124 atoms): 358 to 668 s each on 16 vCPUs (AMD EPYC, Intel Xeon)."]}